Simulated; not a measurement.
{"subject": "A step of wet etching: the Si–Si bond of Si(SiH₃)(SnH₃)(OH)–SiH₃, attacked in water by water, with 3 further water molecules", "context": "The cluster is a free molecule that stands for one site of SiGeSn, with no lattice to hold it. The etchant is met in rinses and every aqueous bath. Clusters and etchants are crossed systematically, so this needn't be a workable etch, and one step's rate isn't a film's etch rate.", "cluster_smiles": "O[Si:1]([SiH3])([SnH3])[SiH3:2]", "etchant_smiles": "[OH2:3]", "numbered_atoms": "1 is the centre, 2 leaves it, and 3 or an atom like it attacks. Protons on N, O, S and halogens are free to move, so the names are of the starting forms.", "total_charge": 0, "method": {"search": "A learned potential (OrbMol-v2), with a correction for the solvent that we fitted to DFT, searched at random for the complexes, intermediates and saddles, with protons passing directly or by way of the other molecules. It kept only paths on which the named etchant breaks the named bond, though a water may bind the centre too, and which leave the cluster's other bonds whole. So an attack by another of the molecules, on another bond or on a capping group may be faster. Most of that search ran on a quicker network that we taught to copy the potential, which then refined the lowest. All structures are closed shells, so no path by way of radicals, or of the solid's own electrons and holes, was searched.", "structures_and_vibrations": "B3LYP-D4 in PySCF, in a C-PCM continuum of water with SMD's radii (but at least 2 Å for metals), then converged the lowest candidates, followed each saddle downhill to both its ends by relaxations in short steps, and gave the vibrations, by differences of its forces. Its basis is def2-SVP on H to F, and def2-TZVP on heavier atoms without the main groups' f functions, with diffuse functions on N, chalcogens and halogens. Every structure, vibration and energy here is from DFT or beyond. ", "energies": "Final energies are single points by PySCF, in the def2-TZVPD basis with density fitting, in SMD's continuum of water at 25 °C, with SMD18's radii for Br and I and at least 2 Å for each metal. Elements past Kr have def2's scalar-relativistic core potentials, and there is no other relativity, no spin–orbit coupling and no counterpoise correction. The second continuum is C-PCM, with 1.2 times the van der Waals radii (1.32 Å for H, and at least 2.4 Å for metals) and no surface tensions. The values in a vacuum are on the same structures. There most ions with two or more negative charges don't bind their last electrons, which only the basis holds in. CCSD(T) is a composite estimate of its basis limit in a vacuum, with ωB97M-V's solvation energy added: Hartree–Fock in quadruple zeta, MP2's correlation extrapolated from triple and quadruple zeta (both by PySCF), and Psi4's DLPNO-CCSD(T) less its local MP2 in triple zeta, with its normal cut-offs, but for a tight one on pairs and looser ones on triples. The bases are jun-cc-pV(n+d)Z for H, B to F and Al to Cl, cc-pwCVnZ for the d block, and aug-cc-pwCVnZ less its highest diffuse shell for the heavier p block, with core potentials from Cu on. The d block's outer cores and the heavier p block's d shells are correlated, and other cores are frozen. On 14 small reactions of ours, the local approximation was 0.014 eV (0.6% of their mean size) from canonical CCSD(T) on average, and at most 0.04 eV (3%), and bound every complex a little too weakly.", "charges_and_bond_orders": "Charges, Wiberg's bond orders (both in intrinsic atomic orbitals) and frontier levels are ωB97M-V's in SMD. Atoms are numbered by their lines in that point's own structure, and angles are in degrees.", "free_energies": "A free energy adds to each method's energy the zero-point and thermal terms of a rigid rotor and harmonic oscillator, with Grimme's free-rotor entropy for soft modes, at 1 mol/L. Each state is the lowest arrangement that was found for it, with no symmetry number or entropy of conformers, so values are for one bond. Changes of conformer and of hydrogen bonds, the moves of protons away from an intermediate's centre or within the reactants' and products' complexes, and a metal's uptake of water are all taken to be fast.", "barriers_and_rates": "The barrier is the largest rise in free energy along the path, from the separate reactants, their complex, or any intermediate that is reached before that rise's top. B3LYP-D4, with estimated thermal terms, judges which minima off the path are so reached. But where such a minimum seemed deep enough to raise the barrier, and its way in lay within about 30 kJ/mol of that top, ωB97M-V at 25 °C settles it for all methods. Every method's barrier is along the path that is lowest by ωB97M-V, which needn't be its own lowest. Rates are Eyring's, with no tunnelling or recrossing. The continuum is that of pure water at 25 °C at every temperature, which is a rough stand-in for a hot or concentrated bath, and its own entropy is counted in the energy. Bringing molecules together costs a gas's entropy here, so a barrier from the separate reactants probably grows too fast with temperature, by roughly 15 kJ/mol in 100 K, and these rates give no reliable activation energy."}, "known_errors": "These calculations missed their check against measurements, in every method. On 31 measured rates of molecules in water, ωB97M-V's barriers are 13 kJ/mol (17%) off on average, which is over a hundredfold in rate. It orders 49 of 53 clearly different pairs of molecules' rates rightly, but its differences are about as far off as the measured ones are large. Against 19 etch rates of Si, Ge and their compounds, each taken as one site's barrier, it's 27 kJ/mol (30%) off, and orders only 16 of 21 clear pairs rightly, so it doesn't predict selectivities. Its 22 activation energies are 30 kJ/mol (51%) too low on average. No molecule tested an oxidation, fluoride's attack on Si, or any bond of Si or Ge but Si–O, and nothing tested HfO₂, ZrO₂, a low-k film or any III–V compound but AlN. For Si–Si and Si–H bonds, ωB97M-V's barriers are 4 kJ/mol (5%) off on average against five etch rates of silicon, in baths with no oxidant. In our own tests, three new searches in place of the one, with an earlier and less thorough way of following them up, moved 102 barriers by 4 kJ/mol (6%) on average, 13 of them by over 10, and by at most 26. Converging and vibrating the structures again in a triple-zeta basis on every atom moved 21 smaller cases' barriers by 1.2 kJ/mol (1.4%) on average, and by at most 4. The forces leave out the grid's response. Adding it, on a finer grid, moved 34 structures' free energies by 0.3 kJ/mol on average (0.4% of a typical barrier), and by at most 3.", "separate_reactants": {"about": "The zero of every level is the cluster alone at 1 mol/L, and the etchant together with its waters at 13.8 mol/L, which is pure water's 55.3 shared among such clusters, each in the continuum.", "cluster": {"centre": "Si2", "centre's_charge": 0.45, "centre's_neighbours": [{"atoms": "Si2–Si4", "group": "SiH₃, which leaves", "length_ang": 2.353, "bond_order": 0.96, "charge": 0.36}, {"atoms": "Si2–O1", "group": "OH", "length_ang": 1.682, "bond_order": 0.74, "charge": -0.9, "hydrogen_bonds_accepted": 0, "angle_from_the_leaving_atom": 111}, {"atoms": "Si2–Si3", "group": "SiH₃", "length_ang": 2.345, "bond_order": 0.98, "charge": 0.39, "angle_from_the_leaving_atom": 110}, {"atoms": "Si2–Sn5", "group": "SnH₃", "length_ang": 2.595, "bond_order": 0.92, "charge": 0.49, "angle_from_the_leaving_atom": 109}], "highest_filled_eV": -8.89, "lowest_empty_eV": 0.671}, "etchant_with_its_waters": {"molecules": "4 H₂O", "highest_filled_eV": -11.552}}, "mechanism": "direct: no adduct of the new group was found to lie on the path", "lowest_path_found": [{"point": "the reactants' complex", "molecules": "Si₃SnH₁₀O + 4 H₂O", "free_energy_at_25_C_kJ_per_mol": {"ωB97M-V": 13.9, "PBE0-D3(BJ)": 7.3, "r²SCAN-D4": 9.4, "LC-ωPBE-D3(BJ)": 12.3, "ωB97M-V in C-PCM": 18.7}, "energy_without_thermal_terms_by_ωB97M-V_kJ_per_mol": -35.3, "centre": "Si2", "centre's_charge": 0.45, "centre's_neighbours": [{"atoms": "Si2–Si5", "group": "SiH₃, which leaves", "length_ang": 2.346, "bond_order": 0.98, "charge": 0.39}, {"atoms": "Si2–O1", "group": "OH", "length_ang": 1.673, "bond_order": 0.75, "charge": -0.89, "hydrogen_bonds_accepted": 1, "angle_from_the_leaving_atom": 107}, {"atoms": "Si2–Si3", "group": "SiH₃", "length_ang": 2.353, "bond_order": 0.96, "charge": 0.37, "angle_from_the_leaving_atom": 111}, {"atoms": "Si2–Sn4", "group": "SnH₃", "length_ang": 2.599, "bond_order": 0.92, "charge": 0.47, "angle_from_the_leaving_atom": 109}], "imaginary_modes_counted_as_real_per_cm": ["8i"]}, {"point": "saddle 1", "what": "Between the two ends of its descents, Si2–O7 forms, Si2–Si5 breaks and H22 moves from O7 to O9.", "unstable_mode_per_cm": "46i", "that_mode_mostly_changes": ["Si2–Si5"], "free_energy_at_25_C_kJ_per_mol": {"ωB97M-V": 115.9, "PBE0-D3(BJ)": 116.2, "r²SCAN-D4": 113.5, "LC-ωPBE-D3(BJ)": 129.1, "ωB97M-V in C-PCM": 128.4}, "energy_without_thermal_terms_by_ωB97M-V_kJ_per_mol": 68.2, "centre": "Si2", "centre's_charge": 0.95, "centre's_neighbours": [{"atoms": "Si2–Si5", "group": "SiH₃, which leaves", "length_ang": 3.525, "bond_order": 0.12, "charge": -0.28}, {"atoms": "Si2–O1", "group": "OH", "length_ang": 1.685, "bond_order": 0.68, "charge": -0.89, "hydrogen_bonds_accepted": 1, "angle_from_the_leaving_atom": 71}, {"atoms": "Si2–Si3", "group": "SiH₃", "length_ang": 2.348, "bond_order": 0.94, "charge": 0.33, "angle_from_the_leaving_atom": 73}, {"atoms": "Si2–Sn4", "group": "SnH₃", "length_ang": 2.587, "bond_order": 0.91, "charge": 0.46, "angle_from_the_leaving_atom": 79}, {"atoms": "Si2–O7", "group": "OH", "length_ang": 1.688, "bond_order": 0.71, "charge": -0.85, "hydrogen_bonds_accepted": 1, "angle_from_the_leaving_atom": 172}], "other_changing_bonds": [{"atoms": "O7–H22", "length_ang": 1.492, "bond_order": 0.2}, {"atoms": "O9–H22", "length_ang": 1.042, "bond_order": 0.62}]}, {"point": "intermediate 1", "what": "an intermediate with the bond broken and a new group on the centre", "molecules": "Si₂SnH₈O₂ + SiH₃⁻ + H₃O⁺ + 2 H₂O", "free_energy_at_25_C_kJ_per_mol": {"ωB97M-V": 97.1, "PBE0-D3(BJ)": 96.3, "r²SCAN-D4": 90.3, "LC-ωPBE-D3(BJ)": 110.9, "ωB97M-V in C-PCM": 110.2}, "energy_without_thermal_terms_by_ωB97M-V_kJ_per_mol": 58.2, "centre": "Si2", "centre's_charge": 0.95, "centre's_neighbours": [{"atoms": "Si2–Si5", "group": "SiH₃, which leaves", "length_ang": 4.06, "bond_order": 0, "charge": -0.23}, {"atoms": "Si2–O1", "group": "OH", "length_ang": 1.694, "bond_order": 0.69, "charge": -0.86, "hydrogen_bonds_accepted": 1, "angle_from_the_leaving_atom": 104}, {"atoms": "Si2–Si3", "group": "SiH₃", "length_ang": 2.355, "bond_order": 0.94, "charge": 0.34, "angle_from_the_leaving_atom": 69}, {"atoms": "Si2–Sn4", "group": "SnH₃", "length_ang": 2.58, "bond_order": 0.93, "charge": 0.49, "angle_from_the_leaving_atom": 148}, {"atoms": "Si2–O6", "group": "OH", "length_ang": 1.653, "bond_order": 0.78, "charge": -0.9, "hydrogen_bonds_accepted": 1, "angle_from_the_leaving_atom": 48}], "imaginary_modes_counted_as_real_per_cm": ["22i"]}, {"point": "saddle 2", "what": "Between the two ends of its descents, H10 moves from O1 to Si5 and H23 moves from O7 to O1.", "unstable_mode_per_cm": "100i", "that_mode_mostly_changes": ["Si5–H10"], "free_energy_at_25_C_kJ_per_mol": {"ωB97M-V": 112.5, "PBE0-D3(BJ)": 114.2, "r²SCAN-D4": 112.8, "LC-ωPBE-D3(BJ)": 127.6, "ωB97M-V in C-PCM": 126.6}, "energy_without_thermal_terms_by_ωB97M-V_kJ_per_mol": 62.3, "centre": "Si2", "centre's_charge": 0.93, "centre's_neighbours": [{"atoms": "Si2–Si5", "group": "SiH₃, which leaves", "length_ang": 3.669, "bond_order": 0.07, "charge": -0.31}, {"atoms": "Si2–O1", "group": "OH", "length_ang": 1.691, "bond_order": 0.7, "charge": -0.85, "hydrogen_bonds_accepted": 1, "angle_from_the_leaving_atom": 74}, {"atoms": "Si2–Si3", "group": "SiH₃", "length_ang": 2.353, "bond_order": 0.94, "charge": 0.35, "angle_from_the_leaving_atom": 71}, {"atoms": "Si2–Sn4", "group": "SnH₃", "length_ang": 2.585, "bond_order": 0.92, "charge": 0.49, "angle_from_the_leaving_atom": 174}, {"atoms": "Si2–O6", "group": "OH", "length_ang": 1.676, "bond_order": 0.73, "charge": -0.87, "hydrogen_bonds_accepted": 1, "angle_from_the_leaving_atom": 69}], "other_changing_bonds": [{"atoms": "Si5–H10", "length_ang": 2.81, "bond_order": 0.04}], "other_imaginary_modes_counted_as_real_per_cm": ["95i"]}, {"point": "the products' complex", "molecules": "Si₂SnH₈O₂ + SiH₄ + 3 H₂O", "free_energy_at_25_C_kJ_per_mol": {"ωB97M-V": -75.0, "PBE0-D3(BJ)": -52.8, "r²SCAN-D4": -65.2, "LC-ωPBE-D3(BJ)": -63.2, "ωB97M-V in C-PCM": -71.6}, "energy_without_thermal_terms_by_ωB97M-V_kJ_per_mol": -115.6, "centre": "Si2", "centre's_charge": 1.02, "centre's_neighbours": [{"atoms": "Si2–Si5", "group": "SiH₄, which leaves", "length_ang": 4.149, "bond_order": 0, "charge": 0.58}, {"atoms": "Si2–O1", "group": "OH", "length_ang": 1.649, "bond_order": 0.77, "charge": -0.92, "hydrogen_bonds_accepted": 0}, {"atoms": "Si2–Si3", "group": "SiH₃", "length_ang": 2.348, "bond_order": 0.95, "charge": 0.35}, {"atoms": "Si2–Sn4", "group": "SnH₃", "length_ang": 2.604, "bond_order": 0.89, "charge": 0.38}, {"atoms": "Si2–O9", "group": "OH", "length_ang": 1.657, "bond_order": 0.77, "charge": -0.92, "hydrogen_bonds_accepted": 0}]}], "barrier": {"at_25_C_kJ_per_mol": {"ωB97M-V": 115.9, "PBE0-D3(BJ)": 116.2, "r²SCAN-D4": 113.5, "LC-ωPBE-D3(BJ)": 129.1, "ωB97M-V in C-PCM": 128.4}, "range_over_the_methods_kJ_per_mol": 15.6, "that_range_as_percent_of_ωB97M-V's_barrier": 13, "by_ωB97M-V_it_runs": "from the separate reactants to saddle 1", "its_parts_by_ωB97M-V_kJ_per_mol": {"energy_in_a_vacuum": 155.9, "the_continuum": -87.7, "zero_point_energy": 1.0, "thermal_enthalpy": -2.4, "minus_T_times_entropy": 49.1}, "the_same_rise_by_the_structures'_B3LYP-D4_kJ_per_mol": 127.1}, "rates": [{"celsius": 25, "barrier_by_ωB97M-V_kJ_per_mol": 115.9, "log10_of_the_rate_per_second_in_pure_water": {"ωB97M-V": -7.5, "PBE0-D3(BJ)": -7.6, "r²SCAN-D4": -7.1, "LC-ωPBE-D3(BJ)": -9.8, "ωB97M-V in C-PCM": -9.7}}, {"celsius": 80, "barrier_by_ωB97M-V_kJ_per_mol": 125.5, "log10_of_the_rate_per_second_in_pure_water": {"ωB97M-V": -5.7, "PBE0-D3(BJ)": -5.7, "r²SCAN-D4": -5.3, "LC-ωPBE-D3(BJ)": -7.7, "ωB97M-V in C-PCM": -7.5}}, {"celsius": 160, "barrier_by_ωB97M-V_kJ_per_mol": 139.6, "log10_of_the_rate_per_second_in_pure_water": {"ωB97M-V": -3.9, "PBE0-D3(BJ)": -3.9, "r²SCAN-D4": -3.6, "LC-ωPBE-D3(BJ)": -5.5, "ωB97M-V in C-PCM": -5.4}}], "net_reaction": {"about": "That bond's reaction with the neutral reagent, between separate molecules in the continuum with no explicit water, each at 1 mol/L but for water, which is pure. Against eight measured equilibria, ωB97M-V's net reactions are 28 kJ/mol (109%) too favourable for the four in which HF replaces a borate's OH, and 6 (47%) off on average for the rest.", "smiles": "O + O[Si]([SiH3])([SiH3])[SnH3] >> O[Si](O)([SiH3])[SnH3] + [SiH4]", "free_energy_at_25_C_kJ_per_mol": {"ωB97M-V": -98.1, "PBE0-D3(BJ)": -75.1, "r²SCAN-D4": -89.5, "LC-ωPBE-D3(BJ)": -83.1, "CCSD(T)": -90.7, "ωB97M-V in C-PCM": -102.5}, "energy_without_thermal_terms_by_ωB97M-V_kJ_per_mol": -82.3}, "other_saddles_or_held_points": {"about": "These are the structures' own B3LYP-D4 energies, with no thermal terms, above the reactants' complex. None is on the paths above.", "list": [{"between": ["the reactants' complex", "a side reaction's product"], "is_a_saddle": true, "energy_kJ_per_mol": 61.5, "changing_bonds_ang": ["Si–Sn 3.44", "O–H 1.24", "O–H 1.18"]}, {"between": ["the products' complex", "an intermediate with the bond broken and a new group on the centre"], "is_a_saddle": true, "energy_kJ_per_mol": 115.1, "changing_bonds_ang": ["O–H 1.16", "Si–H 1.92"]}, {"between": ["the reactants' complex", "an intermediate with the bond broken and a new group on the centre"], "is_a_saddle": true, "energy_kJ_per_mol": 127.4, "changing_bonds_ang": ["Si–Si 3.07"]}, {"between": ["intermediate 1", "a side reaction's product"], "is_a_saddle": true, "energy_kJ_per_mol": 127.7, "changing_bonds_ang": ["Si–Sn 2.56", "Si–Si 3.12"]}]}, "starts_in_the_search": 8499, "series": ["Si(SiH₃)(OH)R–SiH₃, in which what changes is the group R on the centre", "Si(SiH₃)(SnH₃)(OH)–SiH₃ with each etchant"], "structures_ang": {"the separate cluster": ["O 1.414 1.613 0.447", "Si 0.271 0.422 0.126", "Si -1.007 0.221 2.083", "Si -1.113 1.021 -1.680", "Sn 1.419 -1.844 -0.406", "H 2.071 1.806 -0.241", "H -0.157 -0.187 3.232", "H -1.680 1.503 2.425", "H -2.046 -0.820 1.862", "H -1.848 2.286 -1.410", "H -2.104 -0.064 -1.911", "H -0.313 1.202 -2.921", "H 0.260 -3.073 -0.717", "H 2.404 -2.367 0.903", "H 2.428 -1.717 -1.792"], "the reactants' complex": ["O 0.432 -0.252 -1.281", "Si -1.141 -0.361 -0.721", "Si -1.954 -2.555 -0.964", "Sn -1.335 0.304 1.783", "Si -2.417 1.140 -1.994", "O 2.156 2.174 1.427", "O 2.547 -0.434 2.174", "O 1.694 2.172 -1.277", "O 2.217 -1.820 -0.134", "H 1.255 1.290 -1.360", "H -1.110 -3.512 -0.199", "H -3.344 -2.628 -0.438", "H -1.963 -2.980 -2.390", "H -2.969 0.202 2.312", "H -0.813 1.919 2.073", "H -0.411 -0.721 2.811", "H -3.833 1.065 -1.548", "H -1.935 2.535 -1.810", "H -2.356 0.809 -3.444", "H 2.413 0.513 1.910", "H 1.284 2.393 1.794", "H 2.361 -1.362 0.738", "H 1.758 -0.648 2.697", "H 2.493 2.112 -1.822", "H 2.023 2.204 0.446", "H 1.107 -0.874 -0.871", "H 1.841 -2.685 0.090"], "saddle 1": ["O 0.425 0.101 1.293", "Si -0.060 -0.231 -0.286", "Si 0.819 1.323 -1.810", "Sn 0.287 -2.714 -0.925", "Si 3.449 -0.499 -0.079", "O -3.270 -1.946 0.506", "O -1.717 0.080 -0.217", "O -0.554 2.421 2.339", "O -2.493 2.270 0.779", "H 1.412 0.010 1.289", "H 1.832 0.696 -2.696", "H -0.265 1.866 -2.683", "H 1.438 2.476 -1.103", "H -1.215 -3.541 -1.151", "H 1.146 -3.584 0.283", "H 1.156 -2.867 -2.398", "H 4.429 -1.108 0.922", "H 4.337 0.645 -0.556", "H 3.728 -1.458 -1.228", "H -2.854 -2.731 0.112", "H -3.252 -2.112 1.462", "H -2.236 1.379 0.304", "H -2.320 -0.663 0.081", "H -0.081 1.602 2.036", "H 0.054 3.158 2.160", "H -2.502 2.979 0.111", "H -1.693 2.450 1.455"], "intermediate 1": ["O 1.170 0.623 -0.786", "Si 0.164 -0.721 -0.560", "Si 1.341 -2.666 -1.176", "Sn -1.912 -0.189 -1.997", "Si 1.679 -2.576 2.719", "O -0.333 -0.786 1.016", "O 0.206 2.852 0.235", "O -0.967 1.623 2.122", "O -1.557 3.786 -1.382", "H 2.111 0.538 -0.557", "H 2.703 -2.716 -0.583", "H 0.580 -3.873 -0.764", "H 1.481 -2.685 -2.659", "H -2.840 1.079 -1.292", "H -2.944 -1.554 -2.134", "H -1.485 0.309 -3.584", "H 1.548 -2.760 4.226", "H 1.855 -4.040 2.340", "H 3.147 -2.171 2.681", "H -2.160 3.053 -1.600", "H -0.814 0.696 1.801", "H -0.481 3.233 -0.425", "H 0.645 2.062 -0.214", "H -0.315 2.441 1.036", "H -1.930 1.742 2.130", "H -1.182 4.064 -2.234", "H 0.291 -1.363 1.641"], "saddle 2": ["O 1.119 0.364 -0.243", "Si 0.008 -0.895 -0.445", "Si 1.104 -2.854 -1.150", "Sn -1.740 0.017 -2.116", "Si 2.295 -2.003 2.203", "O -0.818 -1.100 0.999", "O 0.060 2.595 0.650", "O -1.727 1.347 1.980", "O -1.043 3.857 -1.295", "H 1.815 0.095 0.396", "H 2.554 -2.604 -1.350", "H 0.916 -3.973 -0.192", "H 0.541 -3.289 -2.463", "H -2.667 1.303 -1.449", "H -2.836 -1.218 -2.588", "H -0.980 0.608 -3.539", "H 3.029 -1.268 3.322", "H 1.840 -3.202 3.030", "H 3.512 -2.666 1.571", "H -1.717 3.263 -1.668", "H -1.521 0.425 1.692", "H -0.363 3.104 -0.135", "H 0.550 1.798 0.265", "H -0.705 2.181 1.212", "H -2.630 1.518 1.667", "H -0.424 4.023 -2.026", "H -0.170 -1.424 1.672"], "the products' complex": ["O 1.590 -0.061 -0.145", "Si 0.476 1.153 -0.076", "Si 1.094 2.717 -1.715", "Sn -1.920 0.206 -0.452", "Si 1.263 -1.459 -3.203", "O -1.171 0.917 3.255", "O 1.012 -2.364 1.078", "O -1.133 -1.807 2.659", "O 0.507 1.955 1.373", "H 1.393 -0.927 0.311", "H 0.963 2.132 -3.075", "H 0.207 3.909 -1.635", "H 2.502 3.170 -1.535", "H -3.009 0.655 0.808", "H -2.618 0.792 -1.915", "H -1.964 -1.512 -0.554", "H 0.036 -0.677 -2.924", "H 2.447 -0.567 -3.187", "H 1.419 -2.535 -2.197", "H -1.012 1.149 4.184", "H -2.064 1.247 3.059", "H 1.731 -2.657 1.659", "H 0.249 -2.175 1.684", "H -1.916 -1.951 2.105", "H -1.162 -0.849 2.885", "H -0.065 1.612 2.103", "H 1.144 -2.074 -4.551"]}, "run_times": ["search by a learned potential (OrbMol-v2) plus a model of solvation (27 atoms): 971 s on 32 vCPUs (AMD EPYC).", "convergence of saddles, with the descents to their ends, by B3LYP-D4 in C-PCM water, in PySCF, 8 runs (27 atoms): 501 to 2,857 s each on 8 vCPUs (AMD EPYC, Intel Xeon).", "relaxation of the lowest candidates by B3LYP-D4 in C-PCM water, in PySCF, 3 runs (27 atoms): 411 to 646 s each on 8 vCPUs (AMD EPYC).", "vibrations by B3LYP-D4 in C-PCM water, in PySCF, 7 runs (13 to 27 atoms): 119 to 1,096 s each on 16 vCPUs (AMD EPYC, Intel Xeon).", "def2-TZVPD single points in PySCF, in four functionals in SMD water, and in ωB97M-V also in C-PCM and a vacuum, 11 runs (3 to 27 atoms): 18 to 924 s each on 4 vCPUs (AMD EPYC, Intel Xeon).", "search by a learned potential (OrbMol-v2) plus a model of solvation, 3 runs (12 to 15 atoms): 61 to 287 s each on 16 vCPUs (AMD EPYC).", "relaxation of the lowest candidates by B3LYP-D4 in C-PCM water, in PySCF, 5 runs (3 to 15 atoms): 15 to 351 s each on 4 vCPUs (AMD EPYC).", "vibrations by B3LYP-D4 in C-PCM water, in PySCF, 3 runs (3 to 12 atoms): 7 to 235 s each on 4 vCPUs (AMD EPYC, Intel Xeon).", "search by a learned potential (OrbMol-v2) plus a model of solvation, 2 runs (3 to 5 atoms): 10 to 16 s each on 4 vCPUs (AMD EPYC)."]}